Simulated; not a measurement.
{"formula": "FeSiB", "space_group": "C2/m", "property": "Bader charges", "method": {"name": "r²SCAN, with Bader's analysis of the density", "program": "our DFT code", "known_error": "In our tests on over 100 crystals, our DFT code's and VASP's mean charges of an element differed by 0.01 e in the median, and by about 0.3 e at most, in perchlorates, where our DFT code's match a calculation with all the electrons."}, "notes": ["A Bader charge is not an oxidation state: in a salt it's usually smaller, and in an alloy it also counts how the atoms share the space.", "Our own script averages the atoms' charges, and gives any maximum of the density on a bond between two like atoms of a non-metal or metalloid to those atoms.", "Electrons between the atoms, as in an electride, count as an atom's unless the density has a maximum there.", "The remaining notes are on the crystal's structure and ground state.", "r²SCAN puts the magnetic metals Cr, Fe and Co too low in energy beside many of their compounds, so one that has been made can seem unstable, most of all where that element is among its competing phases.", "r²SCAN can give a metal moments that are too large, or that the real one lacks, and can choose the wrong order."], "values": {"mean_charges_e": {"Fe": 0.05, "Si": 0.65, "B": -0.69}, "mean_basin_volumes_Å3": {"Fe": 10.2, "Si": 10.8, "B": 9.0}}, "structure": {"cell": {"a": 7.061, "b": 3.176, "c": 5.625, "beta": 108.1}, "sites": [["Fe", "4i", 0.2298, 0, 0.3133], ["Si", "4i", 0.1142, 0, 0.8685], ["B", "4i", 0.4597, 0, 0.6346]], "relaxed_in": "r²SCAN", "starting_structure": "a calculated one from the Alexandria database"}, "ground_state": {"method": "r²SCAN", "program": "our DFT code", "energy_above_hull_meV_per_atom": 58, "magnetic_order": "antiferromagnetic"}, "run_times": {"this_property": ["Our DFT code, r²SCAN single point with Bader charges (12 atoms, 875 k-points, spin-polarised): 36 s on 16 vCPUs (AMD EPYC)."]}}